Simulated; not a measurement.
{"subject": "Segregation of C to the coincidence interface of Ir(111) with Ta-terminated WC-type TaN(0001)", "series": ["Guests at the coincidence interface of Ir(111) with Ta-terminated WC-type TaN(0001), in which the guest changes", "C at the interfaces of Ir (fcc), in which the other material or the faces that meet changes"], "method": "Plane-wave PAW r²SCAN, at a cutoff of 570 eV, with no spin–orbit coupling, zero-point energy or entropy. The periodic cell has 187 sites and one guest for every 1.02 nm² of the interface, 10.9 Å from its images. Its size is fixed, and its second interface, whose atoms are held, is 13.4 Å away across the Ir. The learned potential PET-MAD proposed forms at the interface from 72 starts. r²SCAN relaxed 7 of those forms, mostly the likeliest to be lowest. The perfect crystal, in a cell of 108 sites, was searched likewise. The starts had the guest both on sites and in holes, and an atom that it replaces goes to the perfect crystal. A guest beside a vacancy wasn't tried, and a large one may lie lower there. Nor was it tried on the sites of the TaN or inside that, where it may lie lower. Relaxations ran to 0.015 eV/Å, looser than the program's default, on 4 k-points with a Gaussian smearing of 0.25 eV. Each energy is a single point on 25 k-points, at a smearing of 0.15 eV, with a search for lower electronic states, extrapolated to no smearing. In those the program solves a few k-points and interpolates to the rest, which isn't its default, and the search's trials take a coarser mesh. The other cells' meshes are about as dense. The other methods are such single points on r²SCAN's lowest structures, scaled to their own volume of Ir: PBEsol (480 eV, lengths × 0.9959) and RPBE (480 eV, lengths × 1.011). Neighbours are an element's atoms up to 1.25 times as far as its nearest. A segregation energy is a form's energy less that of the guest's lowest form in the perfect crystal, so a negative one means that the interface binds it. Whether the guest would dissolve or precipitate isn't tested.", "known_errors": "In our tests on 6 cases at interfaces, twice the area moved the lowest segregation energy by 0.04 eV on average (8% of the mean size, and at most 0.11 eV), and the change in the work of separation by 0.07 eV on average (8% of the mean size, and at most 0.18 eV). Harder searches on other potentials found a form over 0.05 eV lower, in the bulk or at the interface, in none of 20 random cases, and on the faces in 4 of 20. None of those tests had a compound wire or SiO2. ", "lab_check": "Too few measurements could be compared to pass or fail our segregation energies at interfaces. Against the only one, a loosely measured enthalpy at Al's interface with Al₂O₃, r²SCAN bound the guest too weakly, by 57% of the measured size.", "clean_interface": {"method": "r²SCAN", "surface_cells_of_wire_and_partner": [16, 13], "angle_between_their_shortest_lattice_vectors_deg": 13.9, "wire_strain_percent": 0, "partner_principal_strains_percent": [2.7, 2.7], "wire_thickness_A": 13.4, "partner_thickness_A": 10.9, "wire_atoms_in_a_full_layer": 16, "wire_atoms_added_at_the_interface": 0, "wires_outer_layers": [{"atoms": 16, "spacing_from_the_partners_first_layer_A": 2.27}], "pairs_across_the_interface": {"Ir-N": {"shortest_A": 3.61}, "Ir-Ta": {"shortest_A": 2.5, "within_3.73_A": {"pairs_per_nm2": 52.7, "mean_A": 3.01}}}, "work_of_separation_J_m2": 6.1, "work_of_parting_one_layer_within_the_wire_J_m2": 3.76, "found_by": "learned potentials' searches over translations and the number of the wire's atoms, with the lowest forms relaxed in r²SCAN. The orientation and termination were chosen, and the interface was kept sharp."}, "in_the_perfect_crystal": [{"form": "interstitial", "r²SCAN": {"nearest_site_of_the_clean_cell_A": 1.92, "guest_to_neighbours_A": {"Ir": [2.03, 2.03, 2.03, 2.03, 2.03, 2.03]}, "guest_Voronoi_volume_A3": 8.4, "largest_move_of_the_host_A": 0.11, "guest_Bader_charge_e": -0.67}}, {"form": "off its site, with one Ir site left empty 1.9 Å away", "r²SCAN": {"site_without_the_guest": {"neighbours": "12 Ir at a mean 2.72 Å", "Voronoi_volume_A3": 14.2}, "guest_off_that_site_A": 1.86, "guest_to_neighbours_A": {"Ir": [1.99, 1.99, 1.99, 1.99, 2.05]}, "guest_Voronoi_volume_A3": 11.3, "largest_move_of_the_host_A": 0.08, "guest_Bader_charge_e": -0.59, "above_the_lowest_eV": 0.56}}], "at_the_interface": [{"form": "interstitial, on the plane", "such_places_per_nm2": 0.98, "r²SCAN": {"nearest_site_of_the_clean_cell_A": 2.01, "guest_to_neighbours_A": {"Ir": [2.06, 2.06, 2.06], "Ta": [2.22, 2.22, 2.22]}, "guest_Voronoi_volume_A3": 10.5, "largest_move_of_the_host_A": 0.09, "guest_Bader_charge_e": -1.22, "segregation_energy_eV": -2.22}}, {"form": "interstitial, on the plane", "such_places_per_nm2": 2.93, "r²SCAN": {"nearest_site_of_the_clean_cell_A": 1.73, "guest_to_neighbours_A": {"Ir": [1.98, 2.01, 2.06], "Ta": [2.13, 2.22, 2.23]}, "guest_Voronoi_volume_A3": 9.8, "largest_move_of_the_host_A": 0.27, "guest_Bader_charge_e": -1.13, "segregation_energy_eV": -2.02}}, {"form": "interstitial, on the plane", "such_places_per_nm2": 2.93, "r²SCAN": {"nearest_site_of_the_clean_cell_A": 1.75, "guest_to_neighbours_A": {"Ir": [1.93, 1.96, 2.12], "Ta": [2.13, 2.15, 2.46]}, "guest_Voronoi_volume_A3": 9.7, "largest_move_of_the_host_A": 0.22, "guest_Bader_charge_e": -1.19, "segregation_energy_eV": -1.41}}, {"form": "interstitial, on the plane", "such_places_per_nm2": 2.93, "r²SCAN": {"nearest_site_of_the_clean_cell_A": 1.8, "guest_to_neighbours_A": {"Ir": [1.99, 2.01, 2.21], "Ta": [2.1, 2.18, 2.44]}, "guest_Voronoi_volume_A3": 10.3, "largest_move_of_the_host_A": 0.33, "guest_Bader_charge_e": -1.2, "segregation_energy_eV": -1.39}}, {"form": "interstitial, on the plane", "such_places_per_nm2": 2.93, "r²SCAN": {"nearest_site_of_the_clean_cell_A": 1.79, "guest_to_neighbours_A": {"Ir": [1.96, 1.99, 2.07], "Ta": [2.12, 2.12, 2.32]}, "guest_Voronoi_volume_A3": 9.2, "largest_move_of_the_host_A": 0.17, "guest_Bader_charge_e": -1.19, "segregation_energy_eV": -1.36}}, {"form": "interstitial, 0.1 Å from the plane", "such_places_per_nm2": 2.93, "r²SCAN": {"nearest_site_of_the_clean_cell_A": 1.46, "guest_to_neighbours_A": {"Ir": [1.97, 2.0, 2.07], "Ta": [2.13, 2.13, 2.46]}, "guest_Voronoi_volume_A3": 9.8, "largest_move_of_the_host_A": 0.51, "guest_Bader_charge_e": -1.1, "segregation_energy_eV": -1.17}}], "lowest_form": {"segregation_energy_eV": {"r²SCAN": -2.22, "PBEsol": -2.1, "RPBE": -1.93}, "agreement": "The methods agree on the sign. In r²SCAN, PBEsol and RPBE the interface binds the guest. They span 0.29 eV, or 13% of the largest."}, "cohesion": {"method": "The cell is parted between its two materials by 13 Å of vacuum, with a dipole correction, and relaxed. The change in the work of separation is the guest's energy on the faces less that in its lowest form at the interface (Rice and Wang's measure), so a positive one strengthens it and a negative one embrittles it. This is ideal brittle parting, with no plasticity, and it matters only as far as the guest gathers there. r²SCAN relaxed 3 of the potential's forms on the faces. The two materials stay joined at the cell's second interface.", "lab_check": "This sort missed its lab check, of the sign of a guest's effect on adhesion. With the guest in the lowest form that counted on either face, r²SCAN (in some cases r²SCAN+rVV10) had the right sign in 12 of 13 cases where it lowers a measured adhesion, and in 6 of 11 where it raises one (3 of 11 before we found values on oxides' faces unsound, and stopped counting them). With the guest kept on the wire's face those were 9 of 13 and 9 of 11. Most of the measurements are loose, and a bare face can be far more reactive than a real one.", "doubts": ["Some of these results are doubtful; see the notes after them."], "with_the_guest_on_the_face_of_the_wire": {"form": "added, 1.1 Å beyond the outermost plane of the face of Ir", "r²SCAN": {"guest_to_neighbours_A": {"Ir": [1.93, 1.93, 1.93]}, "largest_move_of_the_host_A": 0.12, "guest_Bader_charge_e": -0.49, "change_in_work_function_eV": 0.03, "segregation_energy_eV": -2.38}, "change_in_work_of_separation_eV_per_guest": {"r²SCAN": -0.17, "PBEsol": -0.1, "RPBE": -0.23}, "at_this_coverage": {"r²SCAN": {"J_m2": -0.03, "percent_of_the_clean_work": -0.4}}, "agreement": "The methods agree on the sign. In r²SCAN, PBEsol and RPBE it lowers the work of this parting, which isn't the easiest. They span 0.13 eV, or 57% of the largest."}, "with_the_guest_on_the_face_of_the_other_material": {"form": "added, 1.0 Å beyond the outermost plane of the face of TaN", "r²SCAN": {"guest_to_neighbours_A": {"Ta": [2.05, 2.05, 2.05]}, "largest_move_of_the_host_A": 0.09, "guest_Bader_charge_e": -1.61, "change_in_work_function_eV": -0.04, "segregation_energy_eV": -3.55}, "change_in_work_of_separation_eV_per_guest": {"r²SCAN": -1.33, "PBEsol": -0.79, "RPBE": -1.23}, "at_this_coverage": {"r²SCAN": {"J_m2": -0.21, "percent_of_the_clean_work": -3.4}}, "agreement": "The methods agree on the sign. In r²SCAN, PBEsol and RPBE it lowers the work of separation of the interface. They span 0.54 eV, or 41% of the largest."}, "notes_on_the_results": {"doubts": ["In r²SCAN, on the faces, the cell without the guest is magnetic, which may be an artefact.", "The clean Ir parts more easily within itself, so this isn't where the joint would break, and its own atoms may also gain by staying on the other face."]}}, "structure": {"about": "The lowest form at the interface, relaxed in r²SCAN, in Å, from the guest outwards. The interface is normal to z.", "cell": [[10.875, 0.0, 0.0], [-5.437, 9.418, 0.0], [-5.437, 3.139, 24.319]], "atoms": "C 0.00 0.00 0.00; Ir 1.41 0.73 -1.31; Ir -0.07 -1.59 -1.31; Ir -1.34 0.85 -1.31; Ta 1.29 1.40 1.14; Ta -1.86 0.42 1.14; Ta 0.56 -1.82 1.14; N -0.44 1.70 2.58; N 1.69 -0.47 2.58; N -1.25 -1.23 2.58; Ir 0.10 3.12 -1.15; Ir 2.65 -1.65 -1.15; Ir -2.76 -1.48 -1.15; Ta 3.37 -0.88 1.14; Ta -2.45 -2.48 1.14; Ta -0.92 3.36 1.14; Ir 1.36 -0.83 -3.49; Ir 0.04 1.59 -3.49; Ir -1.40 -0.76 -3.49; Ir 2.76 2.99 -1.05; Ir -3.97 0.89 -1.05; Ir 1.21 -3.89 -1.05; Ir 4.15 0.72 -1.11; Ir -1.45 -3.95 -1.10; Ir -2.70 3.23 -1.10; Ta 1.25 1.21 4.01; Ta -1.67 0.47 4.01; Ta 0.43 -1.69 4.01; N 2.52 2.45 2.64; N -3.39 0.95 2.64; N 0.87 -3.41 2.64; Ir 2.76 1.54 -3.43; Ir -2.71 1.62 -3.43; Ir -0.05 -3.16 -3.43; Ta -3.83 2.60 1.17; Ta 2.11 4.20 1.14; Ta -4.69 -0.27 1.14; Ta 2.58 -3.93 1.14; N 0.41 4.59 2.59; N 3.77 -2.65 2.59; N -4.18 -1.95 2.59; N 4.60 0.27 2.63; N -2.53 3.85 2.63; N -2.07 -4.12 2.63; Ta 3.35 -0.96 4.01; Ta -0.85 3.38 4.01; Ta -2.50 -2.42 4.01; Ir -1.32 3.93 -3.39; Ir 4.06 -0.82 -3.40; Ir -2.75 -3.11 -3.39; Ir 1.39 3.94 -3.42; Ir -4.11 -0.77 -3.42; Ir 2.72 -3.17 -3.42; Ir 0.00 0.00 -5.67; N 1.67 -0.48 5.44; N -0.43 1.68 5.44; N -1.25 -1.21 5.44; Ir 5.40 -1.59 -1.11; Ir 4.11 -3.94 -1.11; Ta 2.09 4.11 4.02; Ta 2.52 -3.86 4.02; Ta -4.61 -0.25 4.02; Ta -3.77 2.65 4.03; Ir 2.72 0.00 -5.63; Ir -1.36 2.35 -5.63; Ir -1.36 -2.35 -5.63; Ir 1.39 2.36 -5.64; Ir 1.35 -2.38 -5.64; Ir -2.74 0.02 -5.64; Ir -5.44 3.14 -0.97; Ta 5.44 -3.14 1.13; N 2.49 2.42 5.45; N -3.34 0.95 5.45; N 0.85 -3.37 5.45; Ir -5.43 1.57 -3.37; Ir -4.08 3.93 -3.37; N -5.44 3.14 2.65; Ta 1.24 1.21 6.88; Ta 0.43 -1.69 6.88; Ta -1.68 0.47 6.88; Ta -6.71 2.01 1.17; N 0.41 4.59 5.44; N 3.77 -2.65 5.44; N -4.18 -1.94 5.44; N -2.51 3.86 5.45; Ir 5.44 -3.14 -3.42; Ir 4.07 -2.36 -5.62; Ir 4.09 2.36 -5.62; Ir -4.10 2.36 -5.62; Ir 0.00 -4.73 -5.62; Ta 5.44 -3.14 4.00; Ta -5.78 4.80 1.17; Ta 3.35 -0.95 6.88; Ta -0.85 3.38 6.88; Ta -2.50 -2.42 6.88; Ir 5.42 0.02 -5.62; Ir 2.71 -4.73 -5.62; Ir 6.80 -3.89 -1.11; Ir 1.36 0.80 -7.85; Ir -1.37 0.78 -7.85; Ir 0.01 -1.58 -7.85; Ta -6.70 1.94 4.03; Ta -3.77 2.65 6.87; Ta -4.60 -0.25 6.88; N -5.44 3.14 5.45; N -6.28 0.24 5.45; Ir -0.02 3.13 -7.84; Ir 2.72 -1.55 -7.84; Ir -2.71 -1.59 -7.84; N -0.46 1.68 8.30; N 1.68 -0.44 8.30; N -1.22 -1.24 8.30; Ir -6.80 3.91 -3.37; Ta -5.85 4.83 4.03; Ir -4.08 0.78 -7.84; Ir 2.72 3.14 -7.84; Ir 1.36 -3.93 -7.84; Ir 4.08 0.80 -7.85; Ir -2.74 3.13 -7.85; Ir -1.34 -3.94 -7.85; N 2.50 2.45 8.27; N -3.37 0.94 8.27; N 0.87 -3.40 8.27; Ir 6.79 -2.35 -5.62; Ir 5.45 -4.71 -5.62; Ta -2.92 5.56 6.88; Ta 5.44 -3.14 6.88; N -2.54 3.85 8.26; N 0.40 4.59 8.30; N 3.77 -2.64 8.30; N -4.18 -1.95 8.30; Ir 4.07 -3.93 -7.81; Ir 5.44 -1.56 -7.81; Ta -6.70 1.94 6.87; Ta 1.22 1.35 9.75; Ta -1.78 0.39 9.75; Ta 0.56 -1.74 9.75; Ir -5.44 3.14 -7.86; Ir -0.03 1.56 -10.06; Ir 1.36 -0.75 -10.07; Ir -1.33 -0.81 -10.07; Ta -5.85 4.83 6.87; Ta -0.94 3.34 9.75; Ta 3.36 -0.85 9.75; Ta -2.42 -2.49 9.75; N -5.44 3.14 8.24; N -6.27 0.27 8.26; Ir 2.69 1.58 -10.06; Ir -2.72 1.53 -10.06; Ir 0.03 -3.12 -10.06; N -7.53 5.31 5.45; Ta -3.83 2.60 9.72; Ta -4.67 -0.25 9.75; Ir 2.73 -3.09 -10.03; Ir 4.09 -0.73 -10.03; Ir 8.18 -4.71 -5.62; Ir 6.80 -3.93 -7.81; Ir 1.35 -5.48 -10.08; Ta -2.88 5.50 9.75; Ir 5.46 1.57 -10.08; Ta 5.44 -3.14 9.73; Ir 5.44 -3.14 -9.96; Ta -8.79 4.11 6.88; Ta -6.71 2.02 9.72; Ir 4.02 -5.51 -10.03; Ir 6.84 -0.83 -10.03; Ir 1.38 0.67 12.16; Ir -1.27 0.85 12.16; Ir -0.11 -1.53 12.16; Ta -5.77 4.80 9.72; N -7.50 5.29 8.26; Ir 0.11 3.14 12.02; Ir 2.66 -1.67 12.02; Ir -2.78 -1.47 12.02; Ir -3.94 0.89 11.94; Ir -2.68 3.26 11.96; Ir -1.32 5.50 11.97; Ir -5.45 -1.62 11.97; Ir 6.74 -5.51 -10.03; Ir 8.19 -3.18 -10.03; Ir -5.44 3.14 11.89; Ir -6.71 0.68 11.96; Ta -8.76 4.17 9.75; Ir -4.24 5.56 11.94; Ir -8.13 2.96 11.94; Ir -6.93 5.47 11.96; Ir 9.50 -5.51 -10.08; Ir -9.55 5.53 11.97"}, "run_times": ["relaxations with the learned potential PET-MAD, which propose the guest's sites, 3 runs (108 to 187 atoms): 80 to 722 s each on 16 vCPUs (AMD EPYC).", "r²SCAN relaxation, 4 runs (108 to 109 atoms): 135 to 255 s each on 8 vCPUs (AMD EPYC).", "r²SCAN single point, with a search for lower electronic states, in the DFT code (108 atoms): 302 s on 16 vCPUs (AMD EPYC).", "r²SCAN single point, with a search for lower electronic states, in the DFT code, 11 runs (108 to 188 atoms): 42 to 296 s each on one H200.", "PBEsol stresses of the perfect crystal, for its lattice, in the DFT code (1 atoms): 5 s on 16 vCPUs (AMD EPYC).", "PBEsol single point, with a search for lower electronic states, in the DFT code, 7 runs (108 to 188 atoms): 21 to 75 s each on one H200.", "RPBE stresses of the perfect crystal, for its lattice, in the DFT code (1 atoms): 5 s on 16 vCPUs (AMD EPYC).", "RPBE single point, with a search for lower electronic states, in the DFT code (109 atoms): 26 s on one H100.", "RPBE single point, with a search for lower electronic states, in the DFT code, 6 runs (108 to 188 atoms): 22 to 81 s each on one H200.", "r²SCAN relaxation, 8 runs (187 to 188 atoms): 408 to 857 s each on 16 vCPUs (AMD EPYC).", "r²SCAN relaxation, 8 runs (187 to 188 atoms): 19 to 82 s each on one H200.", "r²SCAN single point, with a search for lower electronic states, in the DFT code (187 atoms): 1,683 s on 32 vCPUs (AMD EPYC)."]}